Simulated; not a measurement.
{"formula": "La3Ag9Zn2", "space_group": "Immm", "property": "electric field gradients and quadrupole couplings", "method": {"name": "r²SCAN", "program": "dft", "known_error": "In our tests on 74 crystals, 83 quadrupole couplings of various elements lay typically 10% from the measured ones, and within 25% four times in five, though small ones can be far off."}, "notes": ["The gradients are for atoms at rest. Vzz is the tensor's principal value of largest size. A coupling is the size of eQVzz/h, for the isotope's tabulated quadrupole moment Q (Stone, IAEA, INDC(NDS)-0833, 2021). A site's number counts its element's sites in the structure's order."], "caution": "Some of these results are doubtful; see the notes after them.", "structure": {"cell": {"a": 4.649, "b": 9.846, "c": 13.246}, "sites": [["La", "2a", 0, 0, 0], ["La", "4i", 0, 0, 0.3062], ["Ag", "2d", 0.5, 0, 0.5], ["Ag", "8l", 0, 0.2791, 0.1223], ["Ag", "8l", 0, 0.3593, 0.3318], ["Zn", "4h", 0, 0.2077, 0.5]], "relaxed_in": "r²SCAN", "starting_structure": "a calculated one from the Alexandria database"}, "values": {"sites": {"La1": {"Vzz_1e21_V_per_m2": -1.72, "asymmetry": 0.09, "Vzz_axis": "along b", "isotope": "139La", "quadrupole_coupling_size_MHz": 8.55, "highest_NQR_line_MHz": 1.83}, "La2": {"Vzz_1e21_V_per_m2": -5.19, "asymmetry": 0.55, "Vzz_axis": "along a", "isotope": "139La", "quadrupole_coupling_size_MHz": 25.9, "highest_NQR_line_MHz": 5.37}, "Ag1": {"Vzz_1e21_V_per_m2": -3.85, "asymmetry": 0.31}, "Ag2": {"Vzz_1e21_V_per_m2": 8.89, "asymmetry": 0.22}, "Ag3": {"Vzz_1e21_V_per_m2": -5.62, "asymmetry": 0.51}, "Zn": {"Vzz_1e21_V_per_m2": 3.25, "asymmetry": 0.46, "isotope": "67Zn", "quadrupole_coupling_size_MHz": 9.58, "highest_NQR_line_MHz": 2.77}}}, "ground_state": {"method": "r²SCAN", "program": "dft", "energy_above_hull_meV_per_atom": 49, "magnetic_order": "none"}, "notes_on_the_results": {"notes": ["At La1, a coarser mesh of k-points changes the gradient by 6%.", "At Ag1, Ag2, Ag3 and Zn, a coarser mesh of k-points may change the gradient by up to a quarter, or by 0.04 × 10²¹ V/m² where it is small."]}, "run_times": {"this_property": ["r²SCAN single point with electric field gradients, 2 runs (14 atoms): 8 s (288 k-points) and 31 s (675 k-points) on 16 vCPUs."]}}